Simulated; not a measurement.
{"formula": "MgTa3Ru4", "space_group": "I4/mmm", "property": "optical response and colour of a metal", "method": {"name": "r²SCAN", "program": "dft", "known_error": "In our tests on 21 metals, its reflectance near 633 nm missed the measured one by 4 percentage points in the median, but by 19 to 28 in copper, TiN and AuAl₂, and in an earlier test by 38 in VN."}, "notes": ["The spectrum is that of independent particles, without local fields or spin–orbit coupling. The free electrons' damping isn't calculated, but taken as 0.1 eV. The transitions between bands are smeared by 0.1 eV, and their lifetimes, which would smooth peaks and dips, are left out.", "A reflectance is a flat surface's at normal incidence, and the colour is that of its mirror reflection in daylight. They and ε are means over polarisations. The film is free-standing and has that mean ε, and the sunlight is AM1.5G. The sphere is far smaller than the wavelength, and a value for a range is a mean over photon energy.", "The lowest plasmon is taken as the first energy at which ε₁ rises through zero with an ε₂ under 2, or under 5 if that zero is sharp. The strongest peak of energy loss can lie far higher. Over 8 eV ε₁ often grazes zero, so the plasmon can be many eV wide, and another zero could have counted. Its energy hasn't been tested against measurement."], "caution": "The crystal's structure or ground state is in some doubt; see the notes after the results.", "values": {"unscreened_plasma_energy_of_free_electrons_eV": 3.39, "least_unscreened_plasma_energy_over_polarisations_eV": 2.34, "polarisation_of_plasmon_and_onset": "across c", "lowest_plasmon_eV": 15.73, "interband_onset_eV": null, "reflectance_percent": {"450 nm": 56, "550 nm": 54, "633 nm": 53, "650 nm": 53}, "permittivity_at_633_nm": {"ε1": 16, "ε2": 26}, "interband_ε2": {"0.5 eV": 55, "0.75 eV": 30, "1 eV": 24, "1.25 eV": 21, "1.5 eV": 23, "2 eV": 26, "3 eV": 26, "5 eV": 15}, "colour_CIELAB": {"L*": 79, "a*": 0, "b*": -2, "C*": 2}, "sunlight_absorbed_by_an_opaque_piece_percent": 46, "daylight_through_a_10_nm_film_percent": 15, "width_of_hyperbolic_range_eV": 0.0, "absorption_of_a_small_sphere_in_water_um2_per_um3": {"400 to 700 nm": 7.4, "700 to 1350 nm": 3.5}, "mean_interband_ε2_from_800_to_2500_nm": 28}, "structure": {"cell": {"a": 4.427, "c": 12.519}, "sites": [["Mg", "2a", 0, 0, 0], ["Ta", "2b", 0, 0, 0.5], ["Ta", "4e", 0, 0, 0.2474], ["Ru", "8g", 0, 0.5, 0.1254]], "relaxed_in": "r²SCAN", "starting_structure": "a guess, made by putting other elements into another crystal's structure, and relaxing or resizing it with learned potentials"}, "ground_state": {"method": "r²SCAN", "program": "dft", "energy_above_hull_meV_per_atom": 0, "magnetic_order": "none"}, "notes_on_the_results": {"notes": ["The free electrons' plasma energy is 3.39 eV (3.8 across c and 2.3 along c). The plasmon is given for light polarised across c, where the crystal conducts best. That polarisation's ε₁ first rises through zero at 0.71 eV, but with an ε₂ of 32 that is too damped to count as a plasmon. The lowest zero that is sharp, or has little loss, is the plasmon at 15.73 eV.", "Up to 8 eV, the mean ε₂ of the transitions between bands has a local peak of 30 at 2.6 eV. For light polarised across c, the ε₂ of the transitions between bands is already over 1 at 0.3 eV, the lowest energy that is looked at, so no onset is given. A clear window, in which it stays under 1 just above the plasmon, is looked for only where the plasmon lies under 5 eV.", "The absorption of a small sphere of it in water has no strong, clear peak between 0.5 and 5 eV, but rises to 33 μm² per μm³ by 5 eV. The sphere's plasmon needs ε₁ near −3.5 and a small ε₂.", "From 0.3 eV, the lowest energy that is looked at, to 0.55 eV, ε₁ is negative for one polarisation and positive for another. But to count as hyperbolic it has to be larger in size than ε₂ in both, and no such range is 0.05 eV wide. Within that stretch it comes nearest at 0.35 eV, where ε is −64 + 79i across c and 50 + 71i along c.", "The remaining notes are on the crystal's structure and ground state.", "Learned potentials relaxed some other structures of this formula and put them higher, and DFT didn't calculate them, so one may still be lower."]}, "run_times": {"this_property": ["r²SCAN single point with independent-particle optics (8 atoms, 512 k-points, 73 empty bands): 13 min on 4 vCPUs (AMD EPYC)."]}}